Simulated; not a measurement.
{"formula": "Ti2VSb", "space_group": "Ama2", "property": "magnetic ground state among collinear orders", "method": {"name": "r²SCAN", "program": "dft", "known_error": "On metals of V to Ni other than oxides and halides in our tests, it told rightly whether a magnet has a net moment or is an antiferromagnet in 82 of 96, made strong magnets' net moments 14% too large on average, and gave moments to 13 of 22 that have no magnetic order. Its competing phases and elements may have used any of our builds. Put on one zero, their energies agreed within 0.13 meV per atom in nine of ten, but about one magnetic run in fifty ended in another state."}, "notes": ["The moments are spins alone, and a site's is that within a sphere whose radius is about 0.4 of its atom's shortest bond.", "A label such as Ti2 counts that element's sites, in the structure's order.", "The values with spin–orbit coupling rest on a further run, with no atom moved and the spins started along c. All the others leave it out.", "Plain r²SCAN's moments in the antiferromagnetic metals that we tested were about right where the measured ones are large, but 1 to 2 μB too high where those are about 2 μB or less. Plain r²SCAN also gives moments, small or large, to many metals that have no magnetic order."], "caution": "Some of these results are doubtful; see the notes after them.", "values": {"magnetic_order": "antiferromagnetic", "kind_of_order_is_decided_in_this_method": true, "net_moment_μB_per_formula_unit": 0.0, "site_moments_μB": {"Ti2": [0.5, -0.5], "V": [1.47, -1.47]}, "with_spin_orbit": {"sizes_of_spin_moments_μB": {"Ti": {"from": 0.0, "to": 0.5}, "V": 1.47}}, "without_it_on_the_same_k_points": {"sizes_of_spin_moments_μB": {"Ti": {"from": 0.0, "to": 0.5}, "V": 1.47}}, "list_of_orders": [{"order": "the ground state's order (spins opposed in half of the V–V pairs at 3.16 Å, half at 4.78 Å, all of the bridged V–V pairs at 5.14 Å and none of the other V–V pairs at 5.14 Å)", "energy_meV_per_magnetic_atom": -43}, {"order": "spins opposed in half of the V–V pairs at 3.16 Å, half at 4.78 Å, none of the bridged V–V pairs at 5.14 Å and none of the other V–V pairs at 5.14 Å", "energy_meV_per_magnetic_atom": -25}, {"order": "spins opposed in all of the V–V pairs at 3.16 Å, half at 4.78 Å, half of the bridged V–V pairs at 5.14 Å and half of the other V–V pairs at 5.14 Å", "energy_meV_per_magnetic_atom": -6.2}, {"order": "parallel spins", "energy_meV_per_magnetic_atom": 0}]}, "structure": {"cell": {"a": 5.102, "b": 7.31, "c": 7.261}, "sites": [["Ti", "4a", 0, 0, 0], ["Ti", "4b", 0.25, 0.1213, 0.3739], ["V", "4b", 0.25, 0.376, 0.1245], ["Sb", "4b", 0.25, 0.2486, 0.7488]], "relaxed_in": "r²SCAN", "starting_structure": "a calculated one from the Open Quantum Materials Database"}, "ground_state": {"method": "r²SCAN", "program": "dft", "energy_above_hull_meV_per_atom": 47}, "notes_on_the_results": {"notes": ["By their coarse meshes of k-points, the list's energies can be several meV off.", "Spins are opposed in half of the V–V pairs at 3.13 Å.", "This is the lowest state found from ten collinear starts. The list's distances and energies, per V, are from rougher runs with fewer k-points, on the structure relaxed from parallel spins. With the two compared states relaxed and with the full k-points, this state lies 53 meV per V below parallel spins. The list leaves out further states, from −1.2 up.", "In its magnetic order, a distortion shifts atoms by up to 0.04 Å, which is averaged out in the structure that is given."]}}